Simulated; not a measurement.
{"formula": "YMgCo2Ni2", "space_group": "Imm2", "property": "Bader charges", "method": {"name": "r²SCAN, with Bader's analysis of the density", "program": "our DFT code", "known_error": "In our tests on over 100 crystals, our DFT code's and VASP's mean charges of an element differed by 0.01 e in the median, and by about 0.3 e at most, in perchlorates, where our DFT code's match a calculation with all the electrons."}, "notes": ["A Bader charge is not an oxidation state: in a salt it's usually smaller, and in an alloy it also counts how the atoms share the space.", "Our own script averages the atoms' charges, and gives any maximum of the density on a bond between two like atoms of a non-metal or metalloid to those atoms.", "Electrons between the atoms, as in an electride, count as an atom's unless the density has a maximum there.", "The remaining notes are on the crystal's structure and ground state.", "r²SCAN puts the magnetic metals Cr, Fe and Co too low in energy beside many of their compounds, so one that has been made can seem unstable, most of all where that element is among its competing phases.", "r²SCAN can give a metal moments that are too large, or that the real one lacks, and can choose the wrong order."], "values": {"mean_charges_e": {"Y": 1.52, "Mg": 1.54, "Co": -0.64, "Ni": -0.88}, "mean_basin_volumes_Å3": {"Y": 14.3, "Mg": 6.0, "Co": 16.1, "Ni": 16.7}}, "structure": {"cell": {"a": 4.853, "b": 5.053, "c": 7.007}, "sites": [["Y", "2a", 0, 0, 0], ["Mg", "2b", 0, 0.5, 0.2438], ["Co", "4c", 0.2527, 0, 0.3727], ["Ni", "4d", 0, 0.2475, 0.6229]], "relaxed_in": "r²SCAN", "starting_structure": "a calculated one from the Materials Project"}, "ground_state": {"method": "r²SCAN", "program": "our DFT code", "energy_above_hull_meV_per_atom": 29, "magnetic_order": "ferromagnetic"}, "run_times": {"this_property": ["Our DFT code, r²SCAN single point with Bader charges (6 atoms, 1,440 k-points, spin-polarised): 76 s on 16 vCPUs (AMD EPYC)."]}}